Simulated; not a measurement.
{"formula": "Ca3Mg7Zn2", "space_group": "R-3m", "property": "orbital make-up of the electronic states", "method": {"name": "r²SCAN, with Löwdin's projections of the states", "program": "our DFT code", "known_error": "In our tests on 61 crystals, our DFT code and VASP agreed within 0.05 eV on a centre and 1 point on a share nine times in ten, but another choice of orbitals often changes a share by 10 to 60% of itself, and typically moves a centre by 0.1 eV, or by 0.3 for an early metal's d and 0.7 for a metal's p."}, "notes": ["Our DFT code projects the states on free atoms' orbitals, made orthogonal by Löwdin's method, and our own script averages over energy, so counts and shares are approximate.", "A shell's centre is the mean energy of the middle 80% of its filled states, over all its element's atoms, and its marks are the means around their 10% and 90% points. Its count includes its share of the bonds, so a formally empty shell has one too.", "In our tests against measurement (in arXiv:1505.05245 and arXiv:2007.11150), r²SCAN put the d states of Zn and Cd 1.6 to 3.2 eV too high.", "Energies are from the Fermi level, and states are counted down to −17 eV. A shell may have gaps between its marks, so its centre is a mean and needn't be a level. Weight in a distant band can pull a mark far out, and the centre too.", "Densities of states are of both spins, and are converged to about 5%, except beside narrow peaks and in dips. Those at the Fermi level are averaged over about 0.1 eV, so beside a steep edge they take in its tail.", "The empty d shell of Ca is projected on for the shares, and not for the counts.", "The d shell of Ca is wide enough to take in part of the neighbours' states, so its weight at the Fermi level can be too high."], "caution": "Some of these results are doubtful; see the notes after them.", "values": {"filled_shells": {"Zn 3d": {"electrons_per_atom": 10.0, "centre_eV": -7.44, "lower_mark_eV": -7.5, "upper_mark_eV": -7.3}}, "states_at_the_fermi_level_per_eV_per_atom": 0.59, "mean_states_per_eV_per_atom_in_ranges_from_the_fermi_level": {"−1.5 to 0 eV": 0.48, "−0.3 to 0 eV": 0.55, "0 to 0.3 eV": 0.5, "0 to 1.5 eV": 0.52}, "shares_at_the_fermi_level_percent": {"Ca 3d": 37, "the rest": 63}, "states_at_the_fermi_level_per_eV_per_atom_of_its_element": {"Ca 3d": 0.88, "Zn 3d": 0.005}}, "structure": {"cell": {"a": 6.103, "c": 28.323}, "sites": [["Ca", "3a", 0, 0, 0], ["Ca", "6c", 0, 0, 0.1437], ["Mg", "3b", 0, 0, 0.5], ["Mg", "18h", 0.1658, 0.8342, 0.2568], ["Zn", "6c", 0, 0, 0.3336]], "relaxed_in": "r²SCAN", "starting_structure": "a calculated one from the Alexandria database"}, "ground_state": {"method": "r²SCAN", "program": "our DFT code", "energy_above_hull_meV_per_atom": 31, "magnetic_order": "none"}, "notes_on_the_results": {"notes": ["Within 1.5 eV of the Fermi level the density of states, per eV and atom and averaged over about 0.1 eV, is highest (0.59) at −0.05 eV. Within 1.5 eV of the Fermi level it is lowest (0.34) at the lower end of that range.", "The rest of the states lies in shells that aren't named, such as most elements' outer s, or in no orbital, as between the atoms. At the Fermi level it is so large that the named shells are a poor description. Most metals' empty p shells aren't projected on, so their neighbours' counts and shares take in part of that weight."]}, "run_times": {"this_property": ["Our DFT code, r²SCAN single point with density of states, 2 runs (12 atoms, 7×7×7 k-mesh, 13×13×13 k-mesh for the density of states): 27 to 28 s each on 16 vCPUs (AMD EPYC).", "Of these, the runs added for the analysis of the shells (methods run: r²SCAN) used 7.5 vCPU-minutes.", "Of these, the runs added for the analysis of the Fermi level (methods run: r²SCAN) used 7.2 vCPU-minutes.", "A calculation may also rest on runs that weren't added for it."]}}